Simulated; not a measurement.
{"formula": "La3PdPt2Pb3", "space_group": "P-62m", "property": "relaxed structure and formation energy", "method": {"name": "r²SCAN", "program": "our DFT code", "known_error": "On alloys and other crystals with few anions or none in our tests, it missed measured formation enthalpies by 0.05 eV per atom and volumes by 1.5% on average. Its competing phases and elements may have used any of our builds. Put on one zero, their energies agreed within 0.13 meV per atom in nine of ten, but about one magnetic run in fifty ended in another state."}, "notes": ["A learned potential took the relaxation's first steps, and DFT finished it. No distortion of lower symmetry was looked for, except any that an order of spins or orbitals brings, so the crystal may be unstable against one.", "The values with spin–orbit coupling rest on a further run, with no atom moved. All the others leave it out. In our tests on six compounds, our DFT code and VASP differed by 0.01 eV per atom on average in the coupling's effect on the formation energy.", "The hull is built from a list of measured and predicted phases of these elements, in the same method. Most of those were relaxed by a learned potential and then loosely by DFT, which in a few left the potential's cell as it was.", "In our tests the cohesive energies of 22 transition metals missed by 0.4 eV per atom on average, and a compound carries its elements' errors in proportion.", "Without spin–orbit coupling, which lowers free atoms of Tl, Pb, Bi and Po, the cohesive energy is too high.", "The states at the Fermi level are averaged over about 0.1 eV.", "The formation energy is relative to double hcp La, fcc Pd (ferromagnetic in r²SCAN, unlike the real metal; the moments lower that metal by about 10 meV per Pd atom), fcc Pt and fcc Pb.", "Our list of phases has no other structure of this formula, so none was compared."], "structure": {"cell": {"a": 7.879, "c": 4.189}, "sites": [["La", "3f", 0.4137, 0, 0], ["Pd", "1a", 0, 0, 0], ["Pt", "2d", "1/3", "2/3", 0.5], ["Pb", "3g", 0.7488, 0, 0.5]], "relaxed_in": "r²SCAN", "before_relaxation": {"source": "a calculated one from the Open Quantum Materials Database", "space_group": "P-62m", "cell": {"a": 7.919, "c": 4.197}, "sites": [["La", "3f", 0.4125, 0, 0], ["Pd", "1a", 0, 0, 0], ["Pt", "2d", "1/3", "2/3", 0.5], ["Pb", "3g", 0.7476, 0, 0.5]]}}, "values": {"formation_energy_eV_per_atom": -0.98, "energy_above_hull_meV_per_atom": 0, "cohesive_energy_eV_per_atom": 4.95, "band_gap_eV": 0.0, "states_at_fermi_level_per_eV_per_atom": 0.42, "unenhanced_sommerfeld_coefficient_mJ_per_K2_per_mol_of_atoms": 0.98, "density_g_per_cm3": 11.32, "volume_Å3_per_atom": 25.02, "magnetic_order": "none", "formation_energy_with_spin_orbit_eV_per_atom": -0.965, "band_gap_with_spin_orbit_eV": 0.0, "states_at_fermi_level_with_spin_orbit_per_eV_per_atom": 0.41, "dimensions_of_bonding": 3, "is_polar": false, "nearest_neighbours_Å": {"Pd–Pb": 2.88, "Pt–Pb": 3.0, "La–Pt": 3.17}, "neighbours": {"La": "4 Pt at 3.17 Å, 1 Pd at 3.26 Å and 6 Pb (2 at 3.37 and 4 at 3.53 Å)", "Pd": "6 Pb at 2.88 Å and 3 La at 3.26 Å", "Pt": "3 Pb at 3.00 Å and 6 La at 3.17 Å", "Pb": "2 Pd at 2.88 Å, 2 Pt at 3.00 Å, 6 La (2 at 3.37 and 4 at 3.53 Å) and 2 Pb at 3.43 Å"}, "lowest_mixture_of_other_formulas": [{"formula": "LaPtPb", "space_group": "P-62m", "share_of_atoms": 0.667, "formation_energy_eV_per_atom": -1.01, "structure_is_by_analogy": true}, {"formula": "LaPdPb", "space_group": "P-62m", "share_of_atoms": 0.333, "formation_energy_eV_per_atom": -0.859, "structure_is_from": "the Materials Project"}], "energy_above_that_mixture_meV_per_atom": -20}, "notes_on_the_results": {"notes": ["The relaxed crystal is itself among the listed phases, one from OQMD.", "No lower state came from starting with parallel spins."]}, "run_times": {"relaxation_and_ground_state": ["The learned potential PET-MAD, first guess at the structure, which DFT may not use (9 atoms): 18 s on 4 vCPUs (AMD EPYC).", "Our DFT code, r²SCAN single point, 5 runs (9 atoms): from 18 s (225 k-points, spin-polarised, light settings) to 55 s (588 k-points) on 4 vCPUs (Intel Xeon), summing to 2.4 min.", "Our DFT code, r²SCAN relaxation (9 atoms, 225 k-points, 4 steps): 31 s on 4 vCPUs (Intel Xeon).", "Our DFT code, r²SCAN single point with band energies (9 atoms, 250 k-points, bands at 120 k-points): 21 s on 16 vCPUs (Intel Xeon).", "Our DFT code, r²SCAN single point with density of states (9 atoms, 112 k-points, 896-point k-mesh for the density of states): 31 s on 4 vCPUs (Intel Xeon).", "Our DFT code, r²SCAN+SOC single point with density of states (9 atoms, 112 k-points, 896-point k-mesh for the density of states): 41 s on 16 vCPUs (Intel Xeon).", "Together these used 31 vCPU-minutes."]}}